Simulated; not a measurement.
{"formula": "Ni3Rh7", "space_group": "C2/m", "property": "Bader charges", "method": {"name": "r²SCAN, with Bader's analysis of the density", "program": "our DFT code", "known_error": "In our tests on over 100 crystals, our DFT code's and VASP's mean charges of an element differed by 0.01 e in the median, and by about 0.3 e at most, in perchlorates, where our DFT code's match a calculation with all the electrons."}, "notes": ["A Bader charge is not an oxidation state: in a salt it's usually smaller, and in an alloy it also counts how the atoms share the space.", "Our own script averages the atoms' charges, and gives any maximum of the density on a bond between two like atoms of a non-metal or metalloid to those atoms.", "Electrons between the atoms, as in an electride, count as an atom's unless the density has a maximum there.", "The remaining notes are on the crystal's structure and ground state.", "r²SCAN can give a metal moments that are too large, or that the real one lacks, and can choose the wrong order."], "structure": {"cell": {"a": 13.452, "b": 3.729, "c": 5.28, "beta": 101.45}, "sites": [["Ni", "2a", 0, 0, 0], ["Ni", "4i", 0.1998, 0, 0.5968], ["Rh", "2c", 0, 0, 0.5], ["Rh", "4i", 0.2009, 0, 0.1052], ["Rh", "4i", 0.3983, 0, 0.6997], ["Rh", "4i", 0.4002, 0, 0.1993]], "relaxed_in": "r²SCAN", "starting_structure": "a calculated one from the Alexandria database"}, "values": {"mean_charges_e": {"Ni": 0.24, "Rh": -0.1}, "mean_basin_volumes_Å3": {"Ni": 10.4, "Rh": 14.1}}, "ground_state": {"method": "r²SCAN", "program": "our DFT code", "energy_above_hull_meV_per_atom": 31, "magnetic_order": "ferromagnetic"}, "run_times": {"this_property": ["Our DFT code, r²SCAN single point with Bader charges (10 atoms, 756 k-points, spin-polarised): 2.3 min on 16 vCPUs (Intel Xeon)."]}}